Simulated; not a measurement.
{"formula": "Se", "space_group": "C222_1", "property": "Seebeck coefficient against doping and temperature", "of": {"carriers": "holes"}, "method": {"name": "Boltzmann equation at a constant relaxation time, on r²SCAN's bands with spin–orbit coupling and without rVV10", "program": "The DFT code and BoltzTraP2 26.3.1", "known_error": "In our only tests with gaps over 1 eV in r²SCAN, on three oxides and TiCoSb, whose gaps reach 2.2 eV, it fell short of all 14 measured coefficients, typically by a third."}, "notes": ["BoltzTraP2 interpolated the bands from 705 k-points that symmetry leaves distinct, and misses further points near the edges by about 3 meV.", "Each mass is that of one parabolic band with as many holes and the same conductivity or Seebeck coefficient.", "The values without an axis are for grains of all orientations side by side.", "While one sign of carrier conducts, the coefficient depends on how the relaxation time changes with energy, and not on its length. The second set of values has scattering in proportion to the density of states, which in doped crystals missed measurements by more, nearly always falling short, and sometimes had the wrong sign.", "Doping only moves the Fermi level in the static crystal's bands, which is crude at 10²¹ per cm³. Phonon drag and polarons are left out, and whether the crystal can be so doped or so heated isn't calculated.", "The remaining notes are on the crystal's structure and ground state.", "The gap in r²SCAN+rVV10 is typically 20 to 30% too narrow, by our tests."], "caution": "Some of these results are doubtful; see the notes after them.", "structure": {"cell": {"a": 5.476, "b": 8.502, "c": 5.019}, "sites": [["Se", "8c", 0.1933, 0.1049, 0.1689]], "relaxed_in": "r²SCAN+rVV10", "starting_structure": "a calculated one from the Alexandria database"}, "values": {"net_doping_per_cm3": [1e+18, 1e+19, 1e+20, 1e+21], "seebeck_coefficient_microvolt_per_K": {"300 K": [545, 352, 198, 95], "600 K": [710, 513, 323, 160], "900 K": [774, 582, 386, 202]}, "seebeck_coefficient_with_scattering_by_density_of_states_microvolt_per_K": {"300 K": [434, 240, 80, 32], "600 K": [570, 373, 188, 67], "900 K": [654, 462, 270, 114]}, "seebeck_coefficient_by_axis_microvolt_per_K": {"a": {"300 K": [557, 364, 210, 95], "600 K": [714, 516, 325, 152], "900 K": [764, 571, 374, 184]}, "b": {"300 K": [542, 349, 194, 87], "600 K": [703, 506, 316, 156], "900 K": [774, 580, 385, 204]}, "c": {"300 K": [534, 341, 187, 101], "600 K": [714, 516, 329, 176], "900 K": [786, 598, 402, 221]}}, "conductivity_over_relaxation_time_1e18_per_ohm_m_s": {"300 K": [0.027, 0.27, 2.5, 23], "600 K": [0.023, 0.23, 2.3, 20], "900 K": [0.019, 0.19, 1.9, 17]}, "conductivity_over_relaxation_time_by_axis_1e18_per_ohm_m_s": {"a": {"300 K": [0.03, 0.3, 2.9, 30], "600 K": [0.027, 0.27, 2.7, 25], "900 K": [0.023, 0.22, 2.2, 20]}, "b": {"300 K": [0.026, 0.25, 2.4, 20], "600 K": [0.021, 0.21, 2.0, 17], "900 K": [0.017, 0.17, 1.7, 15]}, "c": {"300 K": [0.026, 0.26, 2.3, 20], "600 K": [0.021, 0.21, 2.0, 19], "900 K": [0.019, 0.18, 1.8, 17]}}, "undoped_seebeck_coefficient_microvolt_per_K": {"900 K": -126}, "undoped_seebeck_coefficient_with_scattering_by_density_of_states_microvolt_per_K": {"900 K": -87}, "undoped_seebeck_coefficient_by_axis_microvolt_per_K": {"a": {"900 K": -46}, "b": {"900 K": 89}, "c": {"900 K": -323}}, "undoped_conductivity_over_relaxation_time_1e18_per_ohm_m_s": {"900 K": 0.0022}, "undoped_conductivity_over_relaxation_time_by_axis_1e18_per_ohm_m_s": {"a": {"900 K": 0.0024}, "b": {"900 K": 0.0016}, "c": {"900 K": 0.0027}}, "undoped_carriers_of_each_sign_per_cm3": {"900 K": 5e+16}, "fermi_level_below_the_valence_band_top_eV": {"300 K": [-0.09, -0.03, 0.05, 0.17], "600 K": [-0.26, -0.14, -0.02, 0.14], "900 K": [-0.47, -0.29, -0.11, 0.09]}, "conductivity_mass_in_electron_masses": {"300 K": [1.0, 1.0, 1.1, 1.2], "600 K": [1.2, 1.2, 1.2, 1.4], "900 K": [1.5, 1.5, 1.5, 1.6]}, "seebeck_mass_in_electron_masses": {"300 K": [1.5, 1.5, 2.0, 3.4], "600 K": [2.7, 2.7, 2.8, 3.4], "900 K": [3.1, 3.1, 3.1, 3.3]}, "highest_power_factor_over_relaxation_time_1e10_W_per_m_K2_s": {"300 K": 21, "600 K": 52, "900 K": 71}, "doping_at_that_power_factor_per_cm3": {"300 K": 9e+20, "600 K": 1e+21, "900 K": 1e+21}, "seebeck_coefficient_at_that_power_factor_microvolt_per_K": {"300 K": 98, "600 K": 160, "900 K": 202}, "with_a_coefficient_of_at_least_100_microvolt_per_K": {"highest_power_factor_over_relaxation_time_1e10_W_per_m_K2_s": {"300 K": 21}, "doping_at_that_power_factor_per_cm3": {"300 K": 9e+20}, "seebeck_coefficient_at_that_power_factor_microvolt_per_K": {"300 K": 102}}, "gap_of_these_bands_eV": 1.42}, "ground_state": {"method": "r²SCAN+rVV10", "program": "dft", "energy_above_hull_meV_per_atom": 39, "magnetic_order": "none"}, "notes_on_the_results": {"notes": ["The bands have a gap of 1.42 eV, against a gap of 1.51 eV without spin–orbit coupling.", "Within 0.3 eV of their top, the valence bands have maxima at the zone-boundary point k = (0, 1, 0.5) (one valley), at a point near k = (0.46, 0.01, 0.1) (2 valleys, in one spin–orbit branch, 0.10 eV lower), at a point near k = (0, 1, 0.44) (2 valleys, in one spin–orbit branch, 0.11 eV lower), at a point near k = (0.46, 0.01, 0) (2 valleys, in one spin–orbit branch, 0.12 eV lower) and further off at other points. Here k is in the reciprocal axes of the conventional cell. Valleys with a barrier of under 15 meV between them count as one. Where the coupling parts the spins, a valley that is named for a point may lie beside it.", "The undoped values hang on the gap, and the coefficient above all on the assumption that electrons and holes have the same relaxation time. At 900 K they hold only for a perfect crystal, since a real one's defects can outnumber so few carriers. At 300 and 600 K the gap is too wide for the sums to give them.", "The highest power factor is sought among the dopings of 10¹⁷ to 10²¹ per cm³ that give the coefficient the carriers' own sign, and leave the Fermi level within 0.5 eV of the gap. At 600 and 900 K it is still rising at one of those limits. At 300 K its coefficient is under 100 μV/K in size, so the carriers' own conduction of heat would leave a poor thermoelectric.", "The remaining notes are on the crystal's structure and ground state.", "The crystal's relaxation began in space group P1 with 4 atoms in the primitive cell, and ended within 0.03 Å of the higher symmetry of space group C222_1.", "Another structure of this formula, a measured one (COD 9008579) in space group P3_221, lies 39 meV per atom below the crystal."]}, "run_times": {"this_property": ["r²SCAN single point, 2 runs (4 atoms): 7 s (90 k-points) and 10 s (336 k-points) on 4 vCPUs (AMD EPYC).", "r²SCAN single point with band energies, 3 runs (4 atoms, 90 k-points): from 7 s (bands at 108 k-points) to 15 s (bands at 259 k-points) on 4 vCPUs (AMD EPYC), summing to 31 s.", "r²SCAN+SOC single point with band energies, 3 runs (4 atoms, 90 k-points): from 20 s (bands at 309 k-points) to 55 s (bands at 170 k-points) on 16 vCPUs, summing to 1.8 min.", "BoltzTraP2, band interpolation and Boltzmann transport (4 atoms, 10 bands, 705 irreducible k-points): 23 s on 4 vCPUs (AMD EPYC).", "BoltzTraP2, band interpolation and search for valleys (4 atoms, 10 bands, 705 irreducible k-points): 15 s on 4 vCPUs (AMD EPYC).", "Together these used 35 vCPU-minutes."]}}